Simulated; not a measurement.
{"formula": "Li3Tb3ZrS8", "space_group": "R-3m", "property": "relaxed structure and formation energy", "method": {"name": "r²SCAN", "program": "our DFT code", "known_error": "On compounds of trivalent lanthanides with 4f in the core in our tests, it missed measured volumes by 1.5% and five formation enthalpies by 0.1 eV per atom on average. Its competing phases and elements may have used any of our builds. Put on one zero, their energies agreed within 0.13 meV per atom in nine of ten, but about one magnetic run in fifty ended in another state."}, "notes": ["A learned potential took the relaxation's first steps, and DFT finished it. No distortion of lower symmetry was looked for, except any that an order of spins or orbitals brings, so the crystal may be unstable against one.", "The hull is built from a list of measured and predicted phases of these elements, in the same method. Most of those were relaxed by a learned potential and then loosely by DFT, which in a few left the potential's cell as it was.", "A label such as S1 counts that element's sites, in the structure's order.", "Our list of phases has no other structure of this formula, so none was compared.", "Tb is calculated as trivalent, with its 4f electrons held in the core, so their moment and levels are left out. Its PAW file is pslibrary's, regenerated with an added f projector that was set by agreement with VASP.", "Holding 4f in the core leaves false steps in formation energy from one lanthanide to the next. The energy above the hull mostly cancels these steps. A frozen 4f shell overstates the lanthanides' contraction. In our r²SCAN tests against measured cells, insulators' volumes were typically 2% too large with Pr or Nd and 1 to 2% too small with Dy to Tm, against 0.5% too large with Y, La or Lu.", "The gap in r²SCAN is typically 20 to 30% too narrow, by our tests."], "structure": {"cell": {"a": 7.79, "c": 18.44}, "sites": [["Li", "9d", 0.5, 0, 0.5], ["Tb", "9e", 0.5, 0, 0], ["Zr", "3a", 0, 0, 0], ["S", "6c", 0, 0, 0.2496], ["S", "18h", 0.1574, 0.8426, 0.0802]], "relaxed_in": "r²SCAN", "before_relaxation": {"source": "a calculated one from the Alexandria database", "space_group": "R-3m", "cell": {"a": 7.805, "c": 18.487}, "sites": [["Li", "9d", 0.5, 0, 0.5], ["Tb", "9e", 0.5, 0, 0], ["Zr", "3a", 0, 0, 0], ["S", "6c", 0, 0, 0.2494], ["S", "18h", 0.1576, 0.8424, 0.0805]]}}, "values": {"formation_energy_eV_per_atom": -2.058, "energy_above_hull_meV_per_atom": 3, "band_gap_eV": 1.9, "gap_is_direct": false, "least_direct_gap_eV": 1.92, "density_g_per_cm3": 4.35, "volume_Å3_per_atom": 21.54, "magnetic_order_without_4f_moments": "none", "dimensions_of_bonding": 3, "is_polar": false, "nearest_neighbours_Å": {"Zr–S": 2.59, "Li–S": 2.71, "Tb–S": 2.73}, "neighbours": {"Li": "6 S (4 at 2.71 and 2 at 2.72 Å) [LiS₆ octahedron, angles 86 to 94°]", "Tb": "6 S (2 at 2.73 and 4 at 2.75 Å) [TbS₆ octahedron, angles 83 to 97°]", "Zr": "6 S at 2.59 Å [ZrS₆ octahedron]", "S1": "3 Li at 2.72 Å and 3 Tb at 2.73 Å", "S2": "1 Zr at 2.59 Å, 2 Li at 2.71 Å and 2 Tb at 2.75 Å"}, "shortest_distances_of_other_pairs_Å": {"Li–Tb": 3.81, "Li–Zr": 3.81, "Li–Li": 3.9, "Tb–Tb": 3.9, "Tb–Zr": 3.9}, "lowest_mixture_of_other_formulas": [{"formula": "Li2ZrS3", "space_group": "C2/m", "share_of_atoms": 0.4, "formation_energy_eV_per_atom": -1.732, "structure_is_by_analogy": true}, {"formula": "Tb2S3", "space_group": "Pnma", "share_of_atoms": 0.333, "formation_energy_eV_per_atom": -2.41, "structure_is_from": "the Materials Project"}, {"formula": "LiTbS2", "space_group": "R-3m", "share_of_atoms": 0.267, "formation_energy_eV_per_atom": -2.118, "structure_is_from": "the Materials Project"}], "energy_above_that_mixture_meV_per_atom": 3}, "notes_on_the_results": {"notes": ["Through its 6 S, Li shares edges with 4 Li, 4 Tb and 2 Zr, and corners with 6 Tb. Through its 6 S, Tb shares edges with 4 Li, 4 Tb and 2 Zr, and corners with 6 Li. Through its 6 S, Zr shares edges with 6 Li and 6 Tb.", "The formation energy is relative to bcc Li, hcp Tb (taken without spin, though weak 5d moments would lower that metal by about 20 meV per atom in r²SCAN with 4f frozen), ω-Zr (lower in r²SCAN than its usual form) and orthorhombic S₈.", "No moments survive from a start with parallel spins.", "The band gap is indirect, from a point near k = (0.11, 0.11, 0) to Γ. At their nearest, the two edges' k-points lie 0.18 Å⁻¹ apart. The least direct gap lies at Γ. Here k is in the reciprocal axes of the conventional cell."]}, "run_times": {"relaxation_and_ground_state": ["The learned potential PET-OMat, first guess at the structure, which DFT may not use (15 atoms): 13 s on 4 vCPUs (AMD EPYC).", "Our DFT code, r²SCAN single point, 2 runs (15 atoms): 16 s (5×5×5 k-mesh) and 20 s (3×3×3 k-mesh, spin-polarised) on 4 vCPUs (Intel Xeon).", "Our DFT code, r²SCAN relaxation (15 atoms, 3×3×3 k-mesh, 6 steps): 18 s on 4 vCPUs (Intel Xeon).", "Our DFT code, r²SCAN single point with band energies (15 atoms, 3×3×3 k-mesh, bands at 49 k-points): 10 s on 16 vCPUs (AMD EPYC).", "Our DFT code, r²SCAN single point with band energies (15 atoms, 3×3×3 k-mesh, bands at 15 k-points): 15 s on 4 vCPUs (Intel Xeon).", "Together these used 8.1 vCPU-minutes."]}}